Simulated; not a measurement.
{"formula": "NaLiHg2Cl6", "space_group": "R-3", "property": "electric field gradients and quadrupole couplings", "method": {"name": "r²SCAN+rVV10", "program": "dft", "known_error": "These runs use's own PAW data, which differ from the ground state's."}, "notes": ["The gradients are for atoms at rest. Vzz is the tensor's principal value of largest size. A coupling is the size of eQVzz/h, for the isotope's tabulated quadrupole moment Q (Stone, IAEA, INDC(NDS)-0833, 2021).", "Spin–orbit coupling is left out, which can move the gradients at and beside Hg. In our tests it moved some heavy elements' by next to nothing, and Bi's in Bi₂Se₃ by over half.", "We haven't compared a gradient at Hg with measurement, so the known error doesn't cover it.", "The remaining notes are on the crystal's structure and ground state.", "The gap of a halide in r²SCAN+rVV10 is typically 25 to 35% too narrow, by our tests."], "values": {"sites": {"Na": {"Vzz_1e21_V_per_m2": 0.104, "asymmetry": 0.0, "isotope": "23Na", "quadrupole_coupling_size_MHz": 0.26, "highest_NQR_line_MHz": 0.13}, "Li": {"Vzz_1e21_V_per_m2": 0.0}, "Hg": {"Vzz_1e21_V_per_m2": 51.8, "asymmetry": 0.0, "Vzz_axis": "along c", "isotope": "201Hg", "quadrupole_coupling_size_MHz": 485, "highest_NQR_line_MHz": 243}, "Cl": {"Vzz_1e21_V_per_m2": 16.4, "asymmetry": 0.16, "isotope": "35Cl", "quadrupole_coupling_size_MHz": 32.4, "highest_NQR_line_MHz": 16.3}}}, "structure": {"cell": {"a": 6.758, "c": 17.691}, "sites": [["Na", "3a", 0, 0, 0], ["Li", "3b", 0, 0, 0.5], ["Hg", "6c", 0, 0, 0.2504], ["Cl", "18f", 0.0169, 0.37, 0.2483]], "relaxed_in": "r²SCAN+rVV10", "starting_structure": "a calculated one from the Alexandria database"}, "ground_state": {"method": "r²SCAN+rVV10", "program": "dft", "energy_above_hull_meV_per_atom": 30, "magnetic_order": "none"}, "notes_on_the_results": {"notes": ["At Li, Vzz is under 0.005 in size, and is counted as zero."]}, "run_times": {"this_property": ["r²SCAN+rVV10 single point with electric field gradients (10 atoms, 196 k-points): 24 s on 4 vCPUs (Intel Xeon)."]}}